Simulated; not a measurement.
{"material": "amorphous ZnSnO₃", "defect": "holes trapped by the film itself, singly and as a closed-shell pair", "method": "These results are calculated by density functional theory, in the hybrid HSE06 unless a key names another functional. The film is modelled by 6 periodic cells, with no surface, which were chosen from 8 for a low energy and a wide gap. First the learned potential PET-MAD-S 1.6 quenched them from the melt at about 60 K/ps, with springs to keep hot anions from pairing. r²SCAN then aged each by keeping whichever of over 100 local disturbances lowered it, and r²SCAN+rVV10 relaxed it to zero stress. Plain r²SCAN then relaxed its atoms once more. Each site is one cell, with the deepest trap that was found in it at each charge. A pair can lie elsewhere than a single carrier, or switch several bonds, so U needn't be one trap's. Our plane-wave PAW DFT code relaxed each charge at fixed volume and spin, first in r²SCAN (500 eV) from distorted starts and from the neighbouring charges' structures, and then in HSE06 (450 eV) from the best of those, at the k-point (¼, ¼, ¼), with Γ too for the band edges. Spin–orbit coupling and zero-point motion are left out. Charged cells have Kumagai and Oba's correction, and vertical levels that of Gake et al., both in our own code, with the film's dielectric constants from perturbation theory in r²SCAN, at Γ in one to three of its cells.", "known_error": "In our tests, mostly on vacancies, H and main-group guests in oxides and nitrides, a site's thermodynamic level in HSE06 moved by 0.05 eV in VASP at the same structures (root mean square), by 0.2 in a cell four times as large, and by 0.2 with 60% more starts, which moved a mean of six sites by 0.1. Most hardly moved, and a few by 1 eV or more. Those starts moved HSE06's vertical levels by 0.4 eV, and formation energies in both HSE06 and r²SCAN by 0.2, apart from two sites in Si₃N₄. Where we compared them, HSE06's gaps of such cells lay from about 1.5 eV under measured ones (SiO₂ and AlN) to about 1 over (Nb₂O₅), so whether a level near an edge is in a real film's gap isn't settled.", "check_against_measurements": "In HSE06, eleven vertical levels in amorphous oxides were 0.9 eV from measured absorption, photoemission and detrapping energies (root mean square), which misses our bar of 0.6, though an absorption also has the attraction that these leave out. The error in a change was 1.2 eV, against 2.1 for predicting none. HSE06's thermodynamic levels in two silicate glasses failed against redox potentials in melts: under 80% of pairs were in order, and changes were worse than predicting none. A melt compensates each charge and these cells don't, and the errors follow the defect's charge, by about 1 eV for each unit.", "definitions": "A level is the Fermi level at which two relaxed charges are equal in energy, whatever barrier lies between them. A vertical level keeps the atoms of its first charge, and has no attraction between electron and hole. Each method's edges are its own highest filled and lowest empty levels of the same cell with nothing added. They can be tail states, and they and the film's own traps can lie on the miscoordinated atoms that a fast quench leaves. U is the level at which a charge gains an electron less that at which it loses one. A carrier counts as spread if under about half of it lies in a sphere of 15 atoms' volume. So small a cell can't hold a shallow, hydrogen-like state. A state with no unpaired electron is spin-restricted. Each method has its own state of each charge, which is the lowest that it found, except that one with a spread carrier has to be 0.7 eV lower to count. Charges that weren't tried can be lower, as the film itself can trap further carriers. A bond is any contact within 0.45 Å of the covalent radii's sum that no third atom bridges at over 80°. An atom's spin or share is that in its Voronoi cell.", "charges_tried": ["+2", "+1", "0"], "site": "4 of 6", "the_host_cells_atoms_by_number_of_bonds_in_r2scan": {"O": {"2": 1, "3": 41, "4": 21}, "Sn": {"5": 6, "6": 15}, "Zn": {"3": 2, "4": 13, "5": 5, "6": 1}}, "structure_before_relaxing_made_from_the_r2scan_host": {"lattice_angstrom": [[10.878, 0.006, -0.156], [0.005, 10.866, -0.196], [-0.155, -0.196, 11.021]], "positions_angstrom": {"O1": [0.79, 6.66, 10.83], "O2": [1.73, 5.79, 3.19], "O3": [7.21, 0.14, 10.57], "O4": [5.81, 7.88, 1.13], "O5": [3.27, 4.72, 0.95], "O6": [8.1, 3.41, 1.06], "O7": [7.41, 4.2, 3.84], "O8": [0.83, 9.95, 6.44], "O9": [6.06, 5.36, 0.5], "O10": [10.7, 8.04, 2.7], "O11": [5.82, 1.5, 4.81], "O12": [10.4, 9.46, -0.04], "O13": [7.5, 3.48, 9.47], "O14": [6.75, 4.44, 6.76], "O15": [9.87, 5.52, 4.72], "O16": [2.96, 7.8, 2.01], "O17": [8.99, 9.56, 7.73], "O18": [9.81, 4.6, 7.81], "O19": [7.84, 8.43, 10.53], "O20": [10.19, 10.76, 4.23], "O21": [3.3, 8.38, 7.54], "O22": [1.54, 9.89, 9.2], "O23": [3.86, 0.44, 8.86], "O24": [8.97, 5.85, 9.97], "O25": [3.76, -0.02, 6.11], "O26": [9.73, 0.83, 9.32], "O27": [2.49, 2.2, 0.4], "O28": [3.95, 6.12, 5.53], "O29": [7.35, 7.23, 4.54], "O30": [10.14, 4.3, 2.32], "O31": [4.91, 6.12, 2.88], "O32": [1.84, 1.92, 5.36], "O33": [6.5, 1.12, 7.86], "O34": [8.63, 6.58, 1.6], "O35": [1.5, 3.01, 2.9], "O36": [5.41, 2.82, 1.73], "O37": [4.01, 3.56, 3.97], "O38": [3.8, 2.98, 6.84], "O39": [7.75, 9.29, 2.17], "O40": [5.23, 10.65, 1.62], "O41": [3.5, 1.09, 3.16], "O42": [1.72, 4.1, 8.83], "O43": [4.67, 3.0, 9.84], "O44": [4.52, 8.79, 3.88], "O45": [7.25, 10.03, 5.17], "O46": [1.22, 1.34, 7.93], "O47": [6.4, 6.35, 9.11], "O48": [6.02, 8.67, 7.16], "O49": [8.35, 6.66, 7.02], "O50": [9.0, 1.54, 6.76], "O51": [5.23, 9.17, 9.79], "O52": [10.28, 2.73, 4.35], "O53": [3.89, 5.8, 8.02], "O54": [3.52, 7.13, 10.26], "O55": [10.76, 1.19, 1.8], "O56": [1.66, 10.2, 3.4], "O57": [9.75, 8.15, 5.33], "O58": [1.45, 4.71, 5.99], "O59": [1.88, 7.72, 5.15], "O60": [2.55, 10.08, 0.68], "O61": [0.76, 6.72, 7.92], "O62": [7.9, 1.26, 2.95], "O63": [10.71, 3.93, 10.73], "Sn64": [6.34, 3.48, 0.01], "Sn65": [9.3, 4.96, 0.64], "Sn66": [7.91, 8.45, 6.25], "Sn67": [0.55, 4.47, 4.11], "Sn68": [7.85, 5.16, 8.32], "Sn69": [3.32, 6.93, 3.86], "Sn70": [8.88, 9.98, 9.74], "Sn71": [2.45, 6.61, 6.84], "Sn72": [6.51, 9.68, 0.46], "Sn73": [4.84, 7.52, 8.68], "Sn74": [3.37, 2.98, 2.11], "Sn75": [4.36, 6.45, 0.9], "Sn76": [10.35, 0.28, 7.44], "Sn77": [3.89, 1.79, 5.08], "Sn78": [1.74, 3.07, 7.1], "Sn79": [3.5, 9.91, 2.43], "Sn80": [8.72, 3.0, 3.04], "Sn81": [0.16, 5.34, 9.41], "Sn82": [0.42, 9.03, 4.6], "Sn83": [2.56, 10.3, 7.49], "Sn84": [0.66, 1.23, 3.84], "Zn85": [7.7, 5.4, 5.32], "Zn86": [4.86, 2.05, 8.22], "Zn87": [1.83, 8.23, 10.15], "Zn88": [8.21, 1.94, 8.58], "Zn89": [8.4, 10.45, 3.55], "Zn90": [10.22, 6.28, 6.47], "Zn91": [2.9, 3.63, 10.24], "Zn92": [9.32, 8.44, 1.23], "Zn93": [9.17, 6.95, 3.56], "Zn94": [4.89, 4.78, 6.7], "Zn95": [0.6, 2.69, 0.96], "Zn96": [7.25, 1.08, 6.02], "Zn97": [5.64, 4.38, 3.31], "Zn98": [5.23, 9.6, 5.56], "Zn99": [7.25, 6.86, -0.06], "Zn100": [0.74, 10.53, 1.01], "Zn101": [2.76, 0.31, 10.47], "Zn102": [5.98, 1.25, 2.86], "Zn103": [1.1, 6.97, 1.72], "Zn104": [6.34, 7.88, 3.04], "Zn105": [5.85, 10.46, 8.57]}}, "gap_in_hse06_ev": 2.5, "gap_in_r2scan_ev": 1.29, "levels": [{"charges": "+2/+1", "above_valence_edge_in_hse06_ev": 0.56, "below_conduction_edge_in_hse06_ev": 1.93, "above_valence_edge_in_r2scan_ev": -0.54}, {"charges": "+1/0", "above_valence_edge_in_hse06_ev": 0.6, "below_conduction_edge_in_hse06_ev": 1.89, "above_valence_edge_in_r2scan_ev": -0.1}, {"charges": "+2/0", "above_valence_edge_in_hse06_ev": 0.58, "below_conduction_edge_in_hse06_ev": 1.91, "above_valence_edge_in_r2scan_ev": -0.32}], "vertical_levels": [{"from_charge": "+1", "to_charge": "0", "above_valence_edge_in_hse06_ev": 2.2, "below_conduction_edge_in_hse06_ev": 0.29}], "u_by_charge_in_hse06_ev": {"+1": 0.04}, "states_in_hse06": [{"charge": "+2", "unpaired_electrons": 0, "carriers": "bound", "lowest_of_the_charges_tried_at_fermi_levels": "below 0.56 eV", "correction_included_in_hse06_ev": 0.51, "new_bonds_between_anions": ["O51–O54 at 1.49 Å"], "trapped_pairs": [{"what": "two holes, in a new bond", "mainly_on": [{"atom": "O51", "bonds": "O at 1.49, Sn at 2.08, Sn at 2.30 Å"}, {"atom": "O54", "bonds": "O at 1.49, Sn at 2.12, Sn at 2.26 Å"}]}], "unpaired_electrons_tried_in_either_method": [0], "starts": {"HSE06": 3, "r²SCAN": 12}, "largest_force_ev_per_angstrom": 0.031, "relaxed_positions_of_atoms_that_moved_over_0.15_angstrom": {"O3": [6.9, -0.14, 10.37], "O4": [5.9, 7.81, 1.31], "O11": [5.77, 1.25, 4.85], "O12": [10.39, 9.37, -0.18], "O22": [1.3, 10.0, 9.04], "O23": [3.92, 0.22, 8.95], "O26": [9.62, 0.75, 9.47], "O39": [7.87, 9.37, 2.11], "O48": [6.09, 8.79, 7.31], "O50": [9.12, 1.43, 6.86], "O51": [4.83, 8.59, 10.09], "O54": [3.86, 7.5, 10.35], "Sn70": [8.74, 9.88, 9.7], "Sn72": [6.51, 9.58, 0.6], "Sn73": [4.95, 7.44, 8.37], "Sn76": [10.49, 0.22, 7.66], "Zn87": [1.02, 8.31, 9.87], "Zn98": [5.34, 9.94, 5.32], "Zn104": [6.26, 7.79, 3.21]}}, {"charge": "+1", "unpaired_electrons": 1, "carriers": "bound", "lowest_of_the_charges_tried_at_fermi_levels": "above 0.56 eV and below 0.60 eV", "correction_included_in_hse06_ev": 0.14, "atoms_with_most_spin": [{"atom": "O54", "spin": 0.85, "bonds": "Sn at 2.07, Sn at 2.19 Å"}, {"atom": "O53", "spin": 0.1, "bonds": "Zn at 2.00, Sn at 2.04, Sn at 2.06 Å"}], "other_minima": [{"uncorrected_energy_over_this_in_hse06_ev": 0.16, "unpaired_electrons": 1}, {"uncorrected_energy_over_this_in_hse06_ev": 0.36, "unpaired_electrons": 1}, {"uncorrected_energy_over_this_in_hse06_ev": 0.51, "unpaired_electrons": 1}, {"uncorrected_energy_over_this_in_hse06_ev": 2.2, "unpaired_electrons": 1, "carriers": "some spread over the cell"}], "unpaired_electrons_tried_in_either_method": [1], "starts": {"HSE06": 7, "r²SCAN": 11}, "largest_force_ev_per_angstrom": 0.012, "relaxed_positions_of_atoms_that_moved_over_0.15_angstrom": {"O22": [1.31, 10.0, 9.04], "O54": [3.67, 7.02, 10.22], "Sn73": [4.95, 7.58, 8.55], "Zn87": [1.01, 8.35, 9.92], "Zn100": [0.68, 10.42, 1.22], "Zn105": [5.79, 10.55, 8.72]}}, {"charge": "0", "unpaired_electrons": 0, "lowest_of_the_charges_tried_at_fermi_levels": "above 0.60 eV", "unpaired_electrons_tried_in_either_method": [0], "starts": {"HSE06": 2, "r²SCAN": 3}, "largest_force_ev_per_angstrom": 0.01}]}